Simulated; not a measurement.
{"formula": "PrPmO2(O2)", "space_group": "Cm", "property": "refractive index and optical absorption", "method": {"name": "r²SCAN by independent particles, moved to HSE06's gap, without excitons, local fields, phonons or spin–orbit coupling", "program": "our DFT code", "known_error": "We have no test with 4f electrons held in the core, and in our tests on 54 other crystals with direct gaps over 1.2 eV, it missed the refractive index measured below the gap by 3% on average."}, "notes": ["Coordinates of k are in the reciprocal axes of the conventional cell.", "The remaining notes are on the crystal's structure and ground state.", "Pr and Pm are calculated as trivalent, with their 4f electrons held in the core, so those moments and levels are left out. Their PAW files are pslibrary's, regenerated with an added f projector that was set by agreement with VASP.", "Pr's filled 4f level can really lie above the anions' bands, and narrow the gap greatly.", "The gap in r²SCAN is usually too narrow, unless a real 4f level lies inside it."], "structure": {"cell": {"a": 6.726, "b": 4.037, "c": 6.521, "beta": 97.92}, "sites": [["Pr", "2a", 0, 0, 0], ["Pm", "2a", 0.3965, 0, 0.4623], ["O", "2a", 0.0469, 0, 0.3778], ["O", "2a", 0.3518, 0, 0.0944], ["O", "2a", 0.6212, 0, 0.7984], ["O", "2a", 0.7762, 0, 0.6559]], "relaxed_in": "r²SCAN", "starting_structure": "a calculated one from the Alexandria database"}, "values": {"refractive_index_at_long_wavelengths": 1.96, "electronic_permittivity": 3.83, "refractive_index_at_589_nm": 1.99, "refractive_index_at_589_nm_by_polarisation": {"at 42° from c": 1.95, "along b": 1.96, "at 35° from a": 2.06}, "birefringence_at_long_wavelengths": 0.102, "birefringence_at_589_nm": 0.109, "abbe_number": 42, "onset_of_direct_absorption_at_1_per_μm_eV": 5.5, "onset_above_band_gap_eV": 0.25, "onset_of_direct_absorption_at_10_per_μm_eV": 5.77, "direct_absorption_at_589_nm_per_μm": 0, "efficiency_of_an_ideal_solar_cell_0.5_μm_thick_by_direct_absorption_percent": 0.0}, "ground_state": {"method": "r²SCAN", "program": "our DFT code", "energy_above_hull_meV_per_atom": 3, "magnetic_order_without_4f_moments": "none"}, "notes_on_the_results": {"notes": ["Every transition is moved up by 1.16 eV, which makes the least direct gap 5.47 eV, as in HSE06. The band gap in HSE06 is 5.25 eV, and without phonons nothing is absorbed between the two.", "The transition across r²SCAN's least direct gap, at a point near k = (0.99, 0.33, −0.51), is weak: its Kane energy 2|p|²/m is 0.25 eV, as a mean over polarisations. That is summed over the 2 transitions within about 0.03 eV of the lowest. The first transition at that point whose mean Kane energy is 1 eV or more lies 1.34 eV higher.", "Some polarisation reaches 1 per μm at 5.48 eV, and at 5.72 eV all of them do, a spread of 0.24 eV. The first polarisation lies along b and the last at 40° from a, 90° apart.", "Up to 12 eV, the mean ε₂, smoothed by 0.1 eV, has peaks of 5.6 at 9.0 eV and 10 at 11.3 eV.", "Local fields, which are strong in a molecule or a molecular ion, would lower the index most along its bonds, and can halve the birefringence. The 4f electrons of Pr and Pm are held in the core, so every transition from or to them is missing, and the real crystal can absorb light below these onsets.", "The onsets share the error of HSE06's gap. In our tests on crystals other than halides to which it gave 4 to 6 eV, HSE06 missed 14 measured band gaps by 0.4 eV on average, nearly always too narrow, and 28 edges of absorption by as much, either way."]}, "run_times": {"this_property": ["Our DFT code, HSE06 single point with band energies (6 atoms, 64 k-points, bands at 9 k-points): 54 s on 16 vCPUs (Intel Xeon).", "Our DFT code, r²SCAN single point with independent-particle optics, 2 runs (6 atoms, 196 k-points): 25 s (1 k-point for the optics, 22 empty bands) and 2.3 min (30 empty bands, k·p interpolation between the k-points) on 4 vCPUs (Intel Xeon).", "Together these used 25 vCPU-minutes."]}}